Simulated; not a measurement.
{"material": "amorphous Hf₄₃Ti₃₁Zr₂₆ oxide", "family": "amorphous high-κ oxides", "design": {"base": "Hf", "second": "Ti", "second_percent": 31, "third": "Zr", "third_percent": 26, "fourth": null, "fourth_percent": 0, "nitrogen": 0}, "nominal_atomic_percent": {"Hf": 14.33, "O": 66.67, "Ti": 10.33, "Zr": 8.67}, "method": "The learned potential PET-MAD-S 1.6 cooled 6 melts of about 99 atoms (starting temperature 4300 to 4400 K) at 94 to 98 K/ps, with its pressure corrected to DFT's, to 45% of their starting temperature, and then to 300 K in a few ps. r²SCAN+rVV10 then relaxed each glass's atoms and volume at 0 K. Springs kept the hot anions from pairing. So fast a quench leaves more disorder than a real glass has, and the composition may really crystallise or unmix. VASP then calculated the cells in r²SCAN+rVV10 at one k-point, without spin. A cell counts as relaxed if no force is over 0.15 eV/Å. A learned potential proposes how the ions follow a strain or a field, and directions in which it slides are pinned. That can leave one cell's modulus a fifth too high. The moduli are Voigt's averages, an upper bound. Neighbours are counted within 1.32 times the cation's usual distance to its three nearest anions, and their means are over the cations. The mean bond length averages each kind of bond's median. The formation energy is from the elements' crystals and molecules, whose runs had their own cutoff and k-meshes, with no correction. The electrons' responses are plain r²SCAN's. The spectrum is of independent electrons on a finer mesh, with the empty bands raised by HSE06's shift. Tauc's line is fitted where α is 30,000 to 200,000 per cm, and no gap is given where it ends well below the cells' lowest transitions. The index is at 633 nm, from ε∞ in a finite field, with that spectrum's dispersion.", "check_against_measurements": {"summary": "Against measurements on dense films and bulk glasses of oxides and oxynitrides, this method's mean error, and its root-mean-square error in a change, were: density 1% low and 5% (45 cases); Young's modulus 18% low and 21% (29 cases); index 1% high and 3% (34 cases); dielectric constant κ 3% low and 37% (76 cases); Tauc gap 13% low and 23% (31 cases, and 1 with no value). Over amorphous materials of all sorts, they were 1% high and 2% for 50 bond lengths, and 1% high and 13% for 53 coordination numbers. No formation energy or thermal conductivity was compared.", "properties": {"density": {"bar": "met", "least_change_taken_as_resolved": "12%"}, "Young's modulus": {"bar": "missed, with an error in a change of 21% (23% among films), against a bar of 11% and 64% for predicting no change", "least_change_taken_as_resolved": "26%"}, "refractive index": {"bar": "missed, with an error in a change of 4.1% among films, against a bar of 3.5% and 19% for predicting no change", "least_change_taken_as_resolved": "7%"}, "dielectric constant κ": {"bar": "missed, with an error in a change of 37% (45% among films), against a bar of 15% and 90% for predicting no change", "least_change_taken_as_resolved": "57%"}, "Tauc gap": {"bar": "missed, with an error in a change of 23%, against a bar of 9% and 39% for predicting no change", "least_change_taken_as_resolved": "26%"}, "mean bond length": {"bar": "missed, with an error in a change of 2.7% among films, against a bar of 2% and 22% for predicting no change", "least_change_taken_as_resolved": "4%"}, "mean coordination number": {"bar": "missed, with an error in a change of 13% (15% among films), against a bar of 10% and 69% for predicting no change", "least_change_taken_as_resolved": "17%"}}}, "density_g_per_cm3": {"mean": 6.85, "standard_error": 0.107, "cells": 6}, "youngs_modulus_gpa": {"mean": 135.27, "standard_error": 9.665, "cells": 6}, "refractive_index": {"mean": 2.215, "standard_error": 0.029, "cells": 4}, "static_dielectric_constant": {"mean": 23.442, "standard_error": 1.977, "cells": 4}, "tauc_gap_ev": {"mean": 4.385, "standard_error": 0.053, "cells": 4}, "mean_coordination": {"mean": 6.227, "standard_error": 0.083, "cells": 6}, "mean_bond_length_angstrom": {"mean": 2.067, "standard_error": 0.006, "cells": 6}, "formation_energy_ev_per_atom": {"mean": -3.584, "standard_error": 0.007, "cells": 6}, "reuss_lower_bound_on_youngs_modulus_gpa": 119.079, "neighbours": {"Hf": {"O": {"number": 6.529, "median_distance_angstrom": 2.105}}, "O": {"Hf": {"number": 1.402, "median_distance_angstrom": 2.105}, "Ti": {"number": 0.841, "median_distance_angstrom": 1.928}, "Zr": {"number": 0.871, "median_distance_angstrom": 2.138}}, "Ti": {"O": {"number": 5.459, "median_distance_angstrom": 1.928}}, "Zr": {"O": {"number": 6.635, "median_distance_angstrom": 2.138}}}, "spectrum": {"note": "Near and below the gap it includes the defect states that so fast a quench leaves.", "photon_energy_ev": [3.4, 3.9, 4.4, 4.9, 5.4, 5.9, 6.4, 6.9, 7.4], "epsilon_2": [0.0, 0.004, 0.055, 0.6, 1.957, 3.048, 3.661, 4.256, 4.991]}, "notes_on_the_results": {"remarks": ["HSE06's highest filled and lowest empty levels at Γ, which may be a defect's, lie 4.46, 3.89, 4.74, 4.29 eV apart in the cells. It puts the six levels on each side of the gap 1.23 eV further apart, on average, than r²SCAN does.", "Tauc's line is fitted to the cells' mean r²SCAN spectrum of independent electrons, raised by that much, where α is 30,000 to 200,000 cm⁻¹. α first reaches 10,000 cm⁻¹ at 4.55 eV and 100,000 cm⁻¹ at 5.10 eV.", "The cells' own indices are 2.242, 2.232, 2.127, 2.256, and those cells' mean density is 6.805 g/cm³."]}, "run_times": ["melt and quench on the learned potential PET-MAD-S 1.6 (with VASP's single points, to correct its pressure), 6 runs (96 to 102 atoms): 3,322 to 6,301 s each on 4 vCPUs (AMD EPYC, Intel Xeon).", "r²SCAN+rVV10 relaxation in VASP, 6 runs (96 to 102 atoms): 297 to 2,349 s each on 16 vCPUs (AMD EPYC, Intel Xeon).", "r²SCAN response to a field in VASP, 4 runs (96 to 99 atoms): 990 to 2,357 s each on 16 vCPUs (AMD EPYC).", "r²SCAN+rVV10 force constants in VASP, 4 runs (96 to 99 atoms): 445 to 1,026 s each on 16 vCPUs (AMD EPYC, Intel Xeon).", "r²SCAN+rVV10 elastic constants in VASP, 6 runs (96 to 102 atoms): 810 to 2,292 s each on 16 vCPUs (AMD EPYC, Intel Xeon).", "HSE06 levels in VASP, 4 runs (96 to 99 atoms): 178 to 332 s each on 16 vCPUs (AMD EPYC, Intel Xeon).", "r²SCAN optical spectrum in VASP, 4 runs (96 to 99 atoms): 481 to 951 s each on 16 vCPUs (AMD EPYC, Intel Xeon)."]}